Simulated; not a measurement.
{"formula": "Sr2GdIrO6", "space_group": "P2_1/c", "property": "Mössbauer parameters", "of": {"nucleus": "155Gd"}, "method": {"name": "r²SCAN", "program": "dft", "known_error": "In our tests its isomer shifts missed 17 measured ones by 0.02 mm/s on average, of a range of 0.7."}, "notes": ["The parameters are for atoms at rest. Velocities are for the γ ray of 86.5 keV. The coupling is eQVzz, for the ground level's tabulated quadrupole moment Q of +1270 mb (Stone, IAEA, INDC(NDS)-0833, 2021).", "The isomer shift is against a source in SmPd₃, from the density at the nucleus by a straight line that is fitted to the measured shifts of 17 sites. Thirteen of those sites are in closely related silicides, and none is in an oxide. In our tests on three metals, Vzz was 0.4 to 1.6 times the measured one.", "Spin–orbit coupling is left out, which can move the gradients at and beside Gd and Ir. In our tests it moved some heavy elements' by next to nothing, and Bi's in Bi₂Se₃ by over half.", "The gradients are those of the magnetic state, whose order, uneven filling of the orbitals or slight distortion can give a site a gradient or an asymmetry that the structure's symmetry forbids.", "Where the asymmetry is near 1, the signs and Vzz's axis say little.", "The remaining notes are on the crystal's structure and ground state.", "Without a U, r²SCAN can turn an insulating oxide or halide with moments into a metal.", "The magnetic orders were compared without spin–orbit coupling, which is strong on Ir, and can change which is lowest.", "r²SCAN can give a metal moments that are too large, or that the real one lacks, and can choose the wrong order."], "caution": "The crystal's structure or ground state is in some doubt; see the notes after the results.", "structure": {"cell": {"a": 5.803, "b": 5.85, "c": 10.025, "beta": 124.82}, "sites": [["Sr", "4e", 0.2601, 0.0374, 0.7515], ["Gd", "2a", 0, 0, 0], ["Ir", "2d", 0.5, 0, 0.5], ["O", "4e", 0.193, 0.0176, 0.2677], ["O", "4e", 0.2686, 0.6962, 0.0381], ["O", "4e", 0.3471, 0.2284, 0.0407]], "relaxed_in": "r²SCAN", "starting_structure": "a guess, made by putting other elements into another crystal's structure, and relaxing or resizing it with learned potentials"}, "values": {"sites": {"Gd": {"isomer_shift_mm_per_s": 0.44, "quadrupole_coupling_mm_per_s": 0.74, "Vzz_1e21_V_per_m2": 1.68, "asymmetry": 0.9, "Vzz_axis": "at 52° to its shortest bond (to O)"}}}, "ground_state": {"method": "r²SCAN", "program": "dft", "energy_above_hull_meV_per_atom": 0, "magnetic_order": "ferrimagnetic"}, "notes_on_the_results": {"notes": ["No hyperfine field is given, since in our tests at Eu and Gd its contact part was 3 to 8 times the whole measured field.", "The remaining notes are on the crystal's structure and ground state.", "Spin–orbit coupling takes the ground state's density of states at the Fermi level from 0.31 to 0.23 per eV per atom.", "By the formula's charges, its Ir has four 5d electrons, and in an octahedron spin–orbit coupling usually leaves such an ion with no moment (J = 0). So the real crystal may well have no moments on Ir, and no order of them. In our tests K₂OsBr₆ and Ba₂YIrO₆ kept their moments even with the coupling, though both are really non-magnetic (Warzanowski et al., doi:10.1103/PhysRevB.108.125120, 2023; and Hammerath et al., arXiv:1707.06027, 2017)."]}, "run_times": {"this_property": ["r²SCAN single point with electric field gradients, 2 runs (20 atoms, spin-polarised): 2.8 min (336 k-points) and 6.1 min (672 k-points) on 16 vCPUs (Intel Xeon)."]}}